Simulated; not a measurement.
{"formula": "K5AuO2", "space_group": "Cmcm", "property": "Mössbauer parameters", "of": {"nucleus": "197Au"}, "method": {"name": "r²SCAN+rVV10", "program": "dft", "known_error": "Those of linear gold(I) were 11 to 38% too small, and those of square-planar gold(III) up to 1.9 mm/s off, most of all where the measured one is near zero."}, "notes": ["Spin–orbit coupling is left out, which can move the gradients at and beside Au. In our tests it moved some heavy elements' by next to nothing, and Bi's in Bi₂Se₃ by over half.", "The line was fitted to shifts from −1.47 to +2.45 mm/s, so one outside that range may be further off."], "caution": "The crystal's structure or ground state is in some doubt; see the notes after the results.", "structure": {"cell": {"a": 5.336, "b": 12.463, "c": 13.362}, "sites": [["K", "4c", 0, 0.1952, 0.25], ["K", "8f", 0, 0.0493, 0.6098], ["K", "8f", 0, 0.331, 0.5312], ["Au", "4c", 0, 0.4765, 0.25], ["O", "8f", 0, 0.1456, 0.0598]], "relaxed_in": "r²SCAN+rVV10", "starting_structure": "a calculated one from the Alexandria database"}, "values": {"sites": {"Au": {"isomer_shift_mm_per_s": null, "quadrupole_splitting_mm_per_s": 0.32, "Vzz_1e21_V_per_m2": 2.9, "asymmetry": 0.53, "Vzz_axis": "along a"}}}, "ground_state": {"method": "r²SCAN+rVV10", "program": "dft", "energy_above_hull_meV_per_atom": 85, "magnetic_order": "none"}, "notes_on_the_results": {"notes": ["The parameters are for atoms at rest. Velocities are for the γ ray of 77.3 keV. The splitting has the sign of eQVzz, for the ground level's tabulated quadrupole moment Q of +547 mb (Stone, IAEA, INDC(NDS)-0833, 2021).", "At Au the isomer shift comes out as +8.18 mm/s.", "By Löwdin's projections in the DFT code, Au's d orbitals hold 9.95 electrons, and dxy + dx²−y² − (dxz + dyz)/2 − dz² is 0.00, with z along the axis of Vzz. These counts move charge from anions to cations, so they compare only between sites with like neighbours, and to about 0.03 electron. A positive imbalance makes Vzz more positive, but uneven p orbitals, which aren't counted, often outweigh it.", "The isomer shift is against a source in Pt, from the density at the nucleus by a straight line that is fitted to the measured shifts of 12 sites. It misses those by nearly a fifth of their range, so the shift isn't given as a value.", "The remaining notes are on the crystal's structure and ground state.", "In our tests on compounds of Rh, Ir, Pd, Pt or Au with oxygen or a halogen, so narrow a gap in r²SCAN+rVV10 was typically 45 to 65% narrower than HSE06's, which may itself be too wide."]}, "run_times": {"this_property": ["r²SCAN+rVV10 single point with electric field gradients (16 atoms, 80 k-points): 18 s on 4 vCPUs (Intel Xeon).", "r²SCAN+rVV10 single point (16 atoms, 80 k-points): 64 s on 4 vCPUs (Intel Xeon).", "Together these used 5.5 vCPU-minutes."]}}